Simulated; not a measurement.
{"formula": "HgCr2Se4", "space_group": "Fd-3m", "property": "plasma frequency and Fermi velocity", "method": {"name": "r²SCAN", "program": "The DFT code and BoltzTraP2 26.3.1", "known_error": "In our tests on 28 metals, its plasma frequencies missed the measured ones by 13% in the median and were mostly too high, most of all in the magnets Fe and FeSn, at 1.7 and 2.6 times the measured."}, "notes": ["These are the figures of the magnetic order that is given, and can change much with that order.", "The remaining notes are on the crystal's structure and ground state.", "r²SCAN can give a metal moments that are too large, or that the real one lacks, and can choose the wrong order."], "caution": "Some of these results are doubtful; see the notes after them.", "values": {"plasma_frequency_eV": null, "rms_fermi_velocity_1e5_m_per_s": null, "resistivity_times_mean_free_path_1e-16_ohm_m2": null, "spin_polarisation_of_current_percent": null}, "structure": {"origin_choice": 2, "cell": {"a": 10.828}, "sites": [["Hg", "8a", 0.125, 0.125, 0.125], ["Cr", "16d", 0.5, 0.5, 0.5], ["Se", "32e", 0.2654, 0.2654, 0.2654]], "relaxed_in": "r²SCAN", "starting_structure": "a calculated one from the Materials Project"}, "measured": ["The measured band gap is about 0.3 eV, in the ferromagnetic state, at 20 K, by angle-resolved photoemission, on a single crystal, taken here to be of the form with space group Fd-3m (Liang et al., Physical Review B, 2023).", "A measured gap includes the effects of vibrations and of spin–orbit coupling, which usually narrow it, and an optical one is lower again by the exciton's binding. Where the gap is indirect, a value that isn't said to be direct or indirect may be the lowest direct gap."], "ground_state": {"method": "r²SCAN", "program": "dft", "energy_above_hull_meV_per_atom": 0, "magnetic_order": "ferromagnetic"}, "notes_on_the_results": {"notes": ["A gap has been measured in this crystal, though the bands that are used here have none. So it may really be no metal, and the results hold only for the calculated state.", "BoltzTraP2 interpolated the bands from 1059 irreducible k-points. The sums over the Fermi surface are at 300 K, without spin–orbit coupling. The plasma frequency is Drude's, unscreened. All electrons are taken to have one mean free path λ, which isn't calculated. Correlations that make electrons heavier are left out. The figures below failed a check, so they are only a guide, and aren't given as values.", "The plasma frequency is 0.13 eV in all directions. The root-mean-square velocity is 3.32 × 10⁵ m/s.", "The resistivity times λ is 14000 × 10⁻¹⁶ Ω m² in all directions. A product of over 999 isn't given as a value, since it is only rough, and the k-mesh's noise can make it far too low.", "The mean plasma frequency is 0.03 eV for the majority spin and 0.13 eV for the minority spin, which add in squares. In these sums the two spins have 0.00 and 0.00 states per eV and atom. With one relaxation time, the current's spin polarisation is 91%, in favour of the minority spin.", "With under 0.02 states per eV and atom at the Fermi level the sums are unsure, since the k-meshes may miss or misjudge such small pockets of carriers. The valence and conduction bands overlap by next to nothing, if at all, so the number of carriers depends strongly on the temperature.", "A plasma frequency under 0.2 eV may be mostly the k-mesh's noise.", "The remaining notes are on the crystal's structure and ground state.", "The gap depends on the magnetic order: on the k-points of the final runs in r²SCAN, an order with opposed spins at +17.2 meV per Cr has a gap of about 0.7 eV, where the given order has none.", "The ground state's bands, in r²SCAN, touch or overlap only slightly, and that functional can close a real gap."]}, "run_times": {"this_property": ["r²SCAN single point with band energies, 12 runs (14 atoms, 8×8×8 k-mesh, spin-polarised): from 17 s (bands at 16 k-points) to 82 s (bands at 529 k-points) on 16 vCPUs (AMD EPYC), summing to 9.8 min.", "BoltzTraP2, band interpolation and Boltzmann transport, 6 runs (14 atoms, 8 bands): from 3 s (16 irreducible k-points) to 17 s (1,059 irreducible k-points) on 4 vCPUs (AMD EPYC), summing to 39 s.", "Together these used 2.7 vCPU-hours."]}}